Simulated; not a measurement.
{"formula": "Eu3Pd2Sn2", "space_group": "Pbcm", "property": "Mössbauer parameters", "of": {"nucleus": "151Eu"}, "method": {"name": "r²SCAN", "program": "dft", "known_error": "In our tests its isomer shifts missed 26 measured ones by 1.3 mm/s on average, of a range of 14."}, "notes": ["The parameters are for atoms at rest. Velocities are for the γ ray of 21.54 keV. The coupling is eQVzz, for the ground level's tabulated quadrupole moment Q of +903 mb (Stone, IAEA, INDC(NDS)-0833, 2021). A site's number counts its element's sites in the structure's order.", "The isomer shift is against EuF₃, from the density at the nucleus by a straight line that is fitted to the measured shifts of 26 sites. It spreads the shifts of Eu(II) about half as widely again as they are measured. For Eu(III) it has held only in oxides and a fluoride. Beside Cl and Br, r²SCAN left that ion partly divalent, and its shift 4 mm/s too low. We haven't compared this nucleus's calculated couplings with measured ones.", "Spin–orbit coupling is left out, which can move the gradients at and beside Eu and Sn. In our tests it moved some heavy elements' by next to nothing, and Bi's in Bi₂Se₃ by over half.", "The gradients are those of the magnetic state, whose order, uneven filling of the orbitals or slight distortion can give a site a gradient or an asymmetry that the structure's symmetry forbids.", "In a metal, Eu that is really trivalent or of intermediate valence can come out too nearly divalent, with a shift that is several mm/s too low.", "Where the asymmetry is near 1, the signs and Vzz's axis say little.", "The remaining notes are on the crystal's structure and ground state.", "r²SCAN puts Eu's filled 4f levels too high, which narrows the gap of a compound of divalent Eu or closes it, and its volume can be 5% too small.", "r²SCAN can choose the wrong magnetic order in a metal."], "caution": "The crystal's structure or ground state is in some doubt; see the notes after the results.", "values": {"sites": {"Eu1": {"isomer_shift_mm_per_s": -7.9, "quadrupole_coupling_mm_per_s": 9.5, "Vzz_1e21_V_per_m2": 7.56, "asymmetry": 0.72, "Vzz_axis": "at 63° to its shortest bond (to Sn)"}, "Eu2": {"isomer_shift_mm_per_s": -8.0, "quadrupole_coupling_mm_per_s": 13.24, "Vzz_1e21_V_per_m2": 10.5, "asymmetry": 0.93, "Vzz_axis": "at 66° to its shortest bond (to Pd)"}}, "mean_isomer_shift_mm_per_s": -8.0}, "structure": {"cell": {"a": 5.981, "b": 8.719, "c": 14.076}, "sites": [["Eu", "4d", 0.1494, 0.2472, 0.25], ["Eu", "8e", 0.3502, 0.6053, 0.0981], ["Pd", "8e", 0.1169, 0.5353, 0.5887], ["Sn", "4c", 0.1533, 0.25, 0], ["Sn", "4d", 0.3471, 0.8979, 0.25]], "relaxed_in": "r²SCAN", "starting_structure": "a calculated one from the Materials Project"}, "ground_state": {"method": "r²SCAN", "program": "dft", "energy_above_hull_meV_per_atom": 0, "magnetic_order": "antiferromagnetic", "kind_of_order_is_decided_in_this_method": false}, "notes_on_the_results": {"notes": ["No hyperfine field is given, since in our tests at Eu and Gd its contact part was 3 to 8 times the whole measured field.", "The remaining notes are on the crystal's structure and ground state.", "The magnetic order is undecided, since the lowest states are too close to rank with confidence.", "Spin–orbit coupling takes the ground state's density of states at the Fermi level from 0.76 to 1.18 per eV per atom. So large a change may come from a sharp peak, and is then unreliable."]}, "run_times": {"this_property": ["r²SCAN single point with electric field gradients, 2 runs (56 atoms, spin-polarised): 5.2 min (54 k-points) and 41 min (72 k-points) on 16 vCPUs (AMD EPYC)."]}}